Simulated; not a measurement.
{"material": "amorphous SiO₂/largely crystalline HfO₂ with an oxide layer of 75% Ba and 25% Ti", "family": "dipole layers between amorphous silica and largely crystalline hafnia", "design": {"dopant": "Ba", "codopant": "Ti", "share": 25}, "added_cations_1e14_per_cm2": {"Ba": 5.44, "Ti": 1.81}, "method": "Learned potentials made this structure. NEP89 quenched the two films, and PET-MAD relaxed them, and then, with every mass set to 25 u, melted the middle of the stack at 5000 K, held it at 3200 K for 4.5 ps, cooled it to 1400 K in 9 ps and then to 100 K, and relaxed it. r²SCAN at 500 eV (PAW, Γ point, dipole correction) then relaxed it for up to 12 steps, towards 0.12 eV/Å. Atoms tagged 0 stayed where the potentials put them, and those tagged 2 moved as one body. The undoped stacks' and crystalline oxides' values were calculated beforehand in the DFT code, with the same PAW files. A threshold shift is the vacuum step of a blank, which is the same stack with a layer of HfO₂, less this stack's.", "check_against_measurements": "This method missed its check: for six elements, differences between mean shifts were 0.32 V off, where 0.25 was allowed and predicting no change gives 0.44. That supports a large change's direction, and not its size. The other quantities are unchecked. No measured shift was compared for Ba. Measured with Ti alone, in other stacks: about +0.25 V for 1 nm of its oxide (Maeng et al., Applied Physics Letters 96, 082905, 2010).", "limits": "There is no silicon channel, gate metal or fixed charge, and the layer was put at the interface by hand. The potentials have no explicit long-range electrostatics. PET-MAD's energies favour large dipoles more than r²SCAN's do, so it probably exaggerates differences between layers. The slab's free faces can set its gap. The melt's height is fixed by an assumed volume for each oxide, which the added thickness mostly repeats.", "note": "This is one small glass. Its step scatters from glass to glass by 0.6 to 1.2 V, depending on the layer, so only the mean of many is a prediction. A state's shares are as the DFT code divides it among the atoms, and another division would give other shares.", "zero_of_the_shifts": "The blank only adds HfO₂ to HfO₂, which should shift nothing, yet its vacuum step lies 0.26 ± 0.05 V from that of the stack with no layer, for an unknown cause. So the zero of these shifts is unsure by about that much, and those from the blank were mostly more negative than the measured ones.", "threshold_shift_of_all_cells_V": {"mean": -1.033, "standard_error": 0.081, "cells": 127, "mean_from_the_stack_with_no_layer": -0.768}, "r2SCAN": {"vacuum_step_hafnia_less_silica_eV": -0.815, "slab_gap_eV": 3.46, "highest_filled_state_shares": {"Si": 0.0, "O": 0.94, "Hf": 0.03, "Ba": 0.01, "Ti": 0.01}, "lowest_empty_state_shares": {"Si": 0.01, "O": 0.19, "Hf": 0.0, "Ba": 0.01, "Ti": 0.78}, "threshold_shift_V": -0.802, "largest_force_left_eV_per_angstrom": 0.119, "dopants": {"Ba": {"effective_coordination_number": 5.2, "oxygen_bond_angstrom": 2.688, "share_of_its_oxygens_on_Si": 0.32, "share_of_its_oxygens_on_Hf": 0.56}, "Ti": {"effective_coordination_number": 4.07, "oxygen_bond_angstrom": 1.871, "share_of_its_oxygens_on_Si": 0.38, "share_of_its_oxygens_on_Hf": 0.25}}, "Si_O_Si_bridges": 45, "oxygens_on_one_Si": 6, "O_O_bonds": 0}, "structure_from_the_learned_potentials": {"cell_angstrom": [10.5, 10.5, 29.0], "elements": "Si O Si O O O O O O Si O O O O Si Si O Si O Si O O O O Si O Si Si O O Si O O Si Si Si O O O Si O Si O O O Si Si Si Si O O O O O O O O O O O Si Si O O Si O O Si O O O O Hf O O O O O O O O O O O Hf Hf Hf O Hf O O O O O Hf Hf O O Hf O Hf O O O Hf O O O O Hf Hf O O Hf O O O O Hf Hf O O Hf Hf O O Hf O O Hf O O O Hf Hf O O O Hf O Hf O Hf O Ba O O Ba O O O O Ti O O Ti Ba Ba Ba Ba O O", "tags": "111010101100101011100001100001100000100110101101111001101110001000011100111121222112111212221112212122221211222122212111211211122111122112212222111111111111111111", "positions_angstrom": [[7.069, 0.346, 11.176], [8.472, 0.532, 11.978], [4.318, 9.748, 11.468], [9.895, 1.526, 5.967], [3.923, 0.856, 11.587], [2.95, 8.216, 5.245], [3.624, 8.77, 12.49], [3.954, 6.67, 8.67], [9.919, 3.229, 11.599], [10.037, 0.337, 11.593], [7.539, 0.433, 5.199], [5.524, 9.154, 5.17], [0.232, 6.834, 11.727], [8.316, 4.594, 7.611], [9.471, 7.885, 12.082], [4.426, 3.384, 8.493], [4.638, 3.274, 12.651], [7.235, 4.544, 8.785], [1.641, 2.491, 10.39], [0.412, 2.685, 6.51], [1.203, 8.597, 7.156], [1.874, 0.763, 8.134], [1.94, 2.366, 6.094], [7.186, 5.955, 9.525], [6.876, 7.14, 10.563], [10.326, 4.081, 5.945], [7.068, 9.426, 5.64], [8.041, 10.284, 8.24], [0.317, 2.795, 8.139], [5.982, 8.052, 9.552], [0.953, 2.72, 11.873], [9.375, 7.399, 7.19], [2.1, 6.208, 6.739], [9.219, 7.242, 5.573], [4.06, 9.236, 5.9], [2.875, 1.327, 6.944], [1.713, 3.7, 12.861], [3.12, 4.274, 8.164], [8.546, 5.795, 5.248], [8.9, 4.303, 10.954], [5.977, 9.761, 11.694], [1.636, 7.568, 5.966], [8.295, 7.883, 10.963], [5.764, 4.244, 8.14], [7.829, 3.574, 9.959], [4.798, 2.261, 11.443], [8.265, 1.59, 6.076], [4.522, 8.218, 8.89], [0.289, 6.461, 10.117], [4.423, 3.07, 10.068], [7.558, 10.31, 9.734], [0.289, 7.352, 5.04], [3.415, 0.221, 5.901], [9.783, 5.248, 9.933], [3.827, 9.213, 9.968], [9.588, 9.929, 7.904], [6.166, 6.654, 11.933], [6.334, 1.762, 11.211], [10.301, 9.295, 12.083], [7.849, 1.303, 7.654], [10.303, 8.498, 7.954], [2.657, 5.803, 8.214], [1.724, 5.972, 9.557], [7.112, 9.356, 7.272], [8.732, 4.411, 6.067], [4.313, 8.902, 7.451], [8.168, 8.371, 5.039], [0.932, 1.661, 9.169], [10.404, 0.676, 10.026], [0.02, 7.9, 9.426], [4.19, 2.051, 7.59], [7.878, 3.098, 5.574], [4.166, 9.67, 18.205], [7.979, 5.053, 14.768], [0.705, 5.746, 20.308], [5.416, 0.866, 17.774], [0.69, 4.191, 23.96], [5.413, 3.476, 19.025], [4.191, 4.192, 23.96], [0.691, 9.44, 23.961], [9.443, 1.782, 21.951], [4.163, 0.843, 20.196], [2.796, 3.47, 18.829], [7.691, 9.439, 23.96], [0.921, 1.146, 16.858], [4.263, 4.962, 18.533], [6.079, 7.54, 19.871], [4.192, 9.44, 23.96], [2.398, 7.337, 19.829], [5.942, 9.757, 22.141], [5.94, 1.784, 21.951], [9.442, 9.757, 22.14], [7.683, 5.785, 20.27], [4.102, 8.461, 19.916], [0.97, 4.508, 18.475], [2.44, 8.29, 23.531], [4.188, 7.0, 23.898], [3.4, 6.495, 14.429], [9.442, 3.04, 23.533], [0.329, 9.787, 16.34], [4.192, 5.625, 22.43], [7.694, 4.19, 23.961], [7.694, 6.998, 23.901], [4.193, 1.75, 23.908], [9.37, 6.722, 19.79], [2.441, 4.509, 22.142], [4.063, 5.932, 20.31], [9.649, 0.746, 18.296], [9.442, 4.504, 22.138], [5.942, 3.04, 23.534], [9.442, 8.289, 23.532], [7.87, 0.534, 20.306], [0.692, 6.998, 23.905], [4.193, 0.378, 22.435], [2.436, 7.036, 21.947], [0.545, 3.078, 19.839], [0.692, 1.749, 23.906], [2.404, 0.746, 18.126], [9.356, 2.036, 19.846], [0.561, 8.043, 17.231], [2.443, 1.787, 21.953], [5.808, 6.389, 18.287], [9.42, 9.643, 19.622], [2.442, 3.042, 23.535], [0.587, 0.513, 20.368], [0.415, 8.249, 19.837], [2.328, 1.781, 19.839], [5.943, 4.507, 22.143], [5.942, 7.033, 21.949], [6.036, 1.683, 19.445], [7.819, 2.814, 19.027], [9.16, 8.34, 18.007], [2.007, 1.212, 15.291], [7.693, 0.375, 22.433], [0.691, 5.627, 22.431], [0.536, 3.217, 16.956], [8.836, 7.498, 13.521], [7.692, 1.748, 23.903], [0.693, 0.377, 22.434], [8.016, 8.314, 20.223], [7.694, 5.624, 22.431], [9.445, 7.032, 21.949], [5.942, 8.29, 23.531], [2.443, 9.761, 22.144], [7.187, 9.115, 16.413], [2.309, 8.581, 18.131], [8.326, 5.166, 12.172], [1.914, 9.294, 14.199], [0.601, 1.202, 12.476], [2.354, 6.004, 18.231], [4.441, 8.571, 16.463], [0.779, 7.159, 15.571], [4.558, 6.806, 15.682], [6.195, 7.001, 14.826], [9.904, 5.78, 18.028], [7.417, 6.194, 13.57], [0.041, 5.126, 14.406], [3.673, 5.91, 11.974], [7.475, 4.666, 17.343], [3.563, 3.104, 14.89], [6.1, 9.107, 18.627], [4.521, 5.063, 16.483]]}, "structure_after_r2SCAN": {"cell_angstrom": [10.5, 10.5, 29.0], "elements": "Si O Si O O O O O O Si O O O O Si Si O Si O Si O O O O Si O Si Si O O Si O O Si Si Si O O O Si O Si O O O Si Si Si Si O O O O O O O O O O O Si Si O O Si O O Si O O O O Hf O O O O O O O O O O O Hf Hf Hf O Hf O O O O O Hf Hf O O Hf O Hf O O O Hf O O O O Hf Hf O O Hf O O O O Hf Hf O O Hf Hf O O Hf O O Hf O O O Hf Hf O O O Hf O Hf O Hf O Ba O O Ba O O O O Ti O O Ti Ba Ba Ba Ba O O", "tags": "111010101100101011100001100001100000100110101101111001101110001000011100111121222112111212221112212122221211222122212111211211122111122112212222111111111111111111", "positions_angstrom": [[7.064, 0.345, 11.151], [8.447, 0.56, 11.978], [4.321, 9.752, 11.466], [9.895, 1.526, 5.967], [3.93, 0.862, 11.596], [2.95, 8.216, 5.245], [3.665, 8.767, 12.49], [3.954, 6.67, 8.67], [9.954, 3.278, 11.593], [10.002, 0.294, 11.571], [7.539, 0.433, 5.199], [5.524, 9.154, 5.17], [0.156, 6.81, 11.726], [8.316, 4.594, 7.611], [9.369, 7.836, 12.083], [4.426, 3.384, 8.493], [4.699, 3.243, 12.649], [7.235, 4.53, 8.776], [1.644, 2.451, 10.362], [0.412, 2.685, 6.51], [1.203, 8.597, 7.156], [1.874, 0.763, 8.134], [1.94, 2.366, 6.094], [7.164, 5.949, 9.484], [6.836, 7.112, 10.527], [10.326, 4.081, 5.945], [7.068, 9.426, 5.64], [8.041, 10.284, 8.24], [0.317, 2.795, 8.139], [5.97, 8.06, 9.536], [0.96, 2.663, 11.84], [9.375, 7.399, 7.19], [2.1, 6.208, 6.739], [9.219, 7.242, 5.573], [4.06, 9.236, 5.9], [2.875, 1.327, 6.944], [1.772, 3.583, 12.835], [3.12, 4.274, 8.164], [8.546, 5.795, 5.248], [8.915, 4.315, 10.909], [5.983, 9.776, 11.719], [1.636, 7.568, 5.966], [8.246, 7.862, 10.912], [5.764, 4.244, 8.14], [7.846, 3.559, 9.934], [4.81, 2.254, 11.419], [8.265, 1.59, 6.076], [4.506, 8.221, 8.893], [0.278, 6.47, 10.114], [4.4, 3.088, 10.071], [7.568, 10.283, 9.732], [0.289, 7.352, 5.04], [3.415, 0.221, 5.901], [9.788, 5.252, 9.875], [3.835, 9.247, 9.956], [9.588, 9.929, 7.904], [6.083, 6.6, 11.864], [6.325, 1.753, 11.119], [10.204, 9.25, 12.062], [7.849, 1.303, 7.654], [10.303, 8.498, 7.954], [2.657, 5.803, 8.214], [1.718, 5.977, 9.554], [7.112, 9.356, 7.272], [8.732, 4.411, 6.067], [4.313, 8.902, 7.451], [8.168, 8.371, 5.039], [0.911, 1.638, 9.155], [10.369, 0.659, 10.003], [0.026, 7.911, 9.426], [4.19, 2.051, 7.59], [7.878, 3.098, 5.574], [3.548, 9.562, 17.854], [7.731, 4.866, 14.569], [0.123, 5.541, 19.866], [4.767, 0.793, 17.24], [0.093, 3.981, 23.513], [4.845, 3.264, 18.8], [3.595, 3.982, 23.513], [0.094, 9.23, 23.514], [8.846, 1.572, 21.504], [3.565, 0.611, 19.728], [2.232, 3.238, 18.394], [7.094, 9.229, 23.513], [0.395, 0.945, 16.382], [3.702, 4.7, 18.171], [5.468, 7.444, 19.456], [3.596, 9.23, 23.513], [1.834, 7.124, 19.377], [5.345, 9.547, 21.694], [5.343, 1.574, 21.504], [8.846, 9.547, 21.693], [7.082, 5.578, 19.787], [3.496, 8.289, 19.523], [0.409, 4.31, 18.05], [1.844, 8.08, 23.084], [3.591, 6.79, 23.451], [3.178, 6.468, 14.32], [8.846, 2.83, 23.086], [-0.227, 9.617, 15.842], [3.595, 5.415, 21.983], [7.097, 3.981, 23.514], [7.097, 6.788, 23.454], [3.596, 1.54, 23.46], [8.78, 6.505, 19.35], [1.844, 4.299, 21.695], [3.5, 5.746, 19.889], [9.062, 0.518, 17.838], [8.846, 4.294, 21.691], [5.345, 2.83, 23.087], [8.846, 8.079, 23.085], [7.294, 0.344, 19.867], [0.095, 6.788, 23.458], [3.596, 0.168, 21.988], [1.839, 6.826, 21.5], [-0.047, 2.865, 19.38], [0.096, 1.539, 23.459], [1.777, 0.511, 17.749], [8.759, 1.823, 19.377], [-0.032, 7.928, 16.819], [1.847, 1.577, 21.506], [5.105, 6.382, 17.804], [8.828, 9.437, 19.182], [1.845, 2.832, 23.088], [-0.035, 0.31, 19.924], [-0.158, 8.032, 19.314], [1.717, 1.58, 19.418], [5.346, 4.298, 21.696], [5.346, 6.823, 21.502], [5.468, 1.429, 18.988], [7.228, 2.524, 18.458], [8.532, 8.162, 17.558], [1.699, 0.93, 15.02], [7.096, 0.165, 21.986], [0.094, 5.417, 21.984], [0.031, 3.019, 16.492], [8.631, 7.474, 13.474], [7.095, 1.538, 23.456], [0.096, 0.167, 21.987], [7.432, 8.107, 19.795], [7.097, 5.414, 21.984], [8.848, 6.823, 21.502], [5.345, 8.08, 23.084], [1.846, 9.551, 21.696], [6.635, 9.242, 16.061], [1.77, 8.374, 17.673], [8.299, 5.187, 12.085], [1.836, 8.903, 14.122], [0.556, 1.171, 12.43], [1.833, 5.756, 17.825], [4.028, 8.488, 16.146], [0.396, 6.915, 15.298], [4.31, 6.649, 15.612], [5.976, 6.829, 14.786], [9.318, 5.534, 17.611], [7.254, 6.133, 13.489], [-0.182, 4.773, 14.291], [3.616, 5.652, 11.984], [6.895, 4.561, 16.973], [3.535, 2.573, 14.812], [5.51, 9.16, 18.385], [4.147, 4.742, 16.177]]}, "run_times": ["melt and quench of 2 cells with the learned potential PET-MAD, 64 runs (162 atoms): 2,388 to 5,431 s each on 4 vCPUs (AMD EPYC, Intel Xeon).", "r²SCAN relaxation, 127 runs (162 atoms): 102 to 823 s each on 16 vCPUs (AMD EPYC, Intel Xeon).", "HSE06 single point, 4 runs (162 atoms): 502 to 1,070 s each on 16 vCPUs (AMD EPYC, Intel Xeon)."]}